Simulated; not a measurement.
{"formula": "FeCr2IrO8", "space_group": "Cmmm", "property": "a calculation that gave no result", "of": {"calculation": "the spins' linear response", "settings": {"transition": "Curie", "functional": "r2SCAN"}}, "method": {"name": "the spins' linear response, for the crystal as relaxed in r²SCAN+U (U = 2.5 eV on Fe and 1 eV on Cr)", "program": "dft"}, "notes": ["The remaining notes are on the crystal's structure and ground state.", "The magnetic orders were compared without spin–orbit coupling, which is strong on Ir, and can change which is lowest.", "r²SCAN+U can choose the wrong magnetic order, or give one to a crystal that really has none."], "caution": "The crystal's structure or ground state is in some doubt; see the notes after the results.", "structure": {"cell": {"a": 6.337, "b": 6.371, "c": 5.968}, "sites": [["Fe", "2a", 0, 0, 0], ["Cr", "4l", 0, 0.5, 0.2448], ["Ir", "2d", 0, 0, 0.5], ["O", "4g", 0.3093, 0, 0], ["O", "4h", 0.3037, 0, 0.5], ["O", "8n", 0, 0.2035, 0.2582]], "relaxed_in": "r²SCAN+U (U = 2.5 eV on Fe and 1 eV on Cr)", "starting_structure": "a calculated one from the Alexandria database"}, "ground_state": {"method": "r²SCAN+U", "program": "dft", "energy_above_hull_meV_per_atom": 40, "magnetic_order": "ferrimagnetic"}, "notes_on_the_results": {"notes": ["The calculation in r²SCAN gave no ordering temperature. The response leaves out the U with which the crystal was relaxed. The response couldn't be completed, as happens where a moment dies on the finer mesh or the state is unstable, so there are no values.", "The remaining notes are on the crystal's structure and ground state.", "The crystal comes out as a metal with its U, which suits insulators: a U favours moments, and an order of charges or orbitals that would open a gap can be missed."]}, "run_times": {"this_calculation": ["r²SCAN single point (12 atoms, 108 k-points, spin-polarised, light settings): 33 s on 4 vCPUs (Intel Xeon).", "r²SCAN single point with exchange couplings, stopped by an error (12 atoms, 864 k-points, spin-polarised): 3.4 min on 16 vCPUs (AMD EPYC).", "Together these used 57 vCPU-minutes."]}}